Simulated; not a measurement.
{"formula": "KCd(NO2)3", "space_group": "R3", "property": "Seebeck coefficient against doping and temperature", "of": {"carriers": "electrons"}, "method": {"name": "Boltzmann equation at a constant relaxation time, on HSE06's bands with spin–orbit coupling, as our own script fitted them to its levels and r²SCAN's", "program": "The DFT code and BoltzTraP2 26.3.1", "known_error": "In our only tests with gaps over 1 eV in r²SCAN, on three oxides and TiCoSb, whose gaps reach 2.2 eV, it fell short of all 14 measured coefficients, typically by a third."}, "notes": ["BoltzTraP2 interpolated the bands from 219 k-points that symmetry leaves distinct, and misses further points near the edges by about 1 meV.", "Each mass is that of one parabolic band with as many electrons and the same conductivity or Seebeck coefficient.", "The values without an axis are for grains of all orientations side by side.", "While one sign of carrier conducts, the coefficient depends on how the relaxation time changes with energy, and not on its length. The second set of values has scattering in proportion to the density of states, which in doped crystals missed measurements by more, nearly always falling short, and sometimes had the wrong sign.", "Doping only moves the Fermi level in the static crystal's bands, which is crude at 10²¹ per cm³. Phonon drag and polarons are left out, and whether the crystal can be so doped or so heated isn't calculated.", "The remaining notes are on the crystal's structure and ground state.", "The gap in r²SCAN is typically 20 to 30% too narrow, by our tests."], "caution": "Some of these results are doubtful; see the notes after them.", "values": {"net_doping_per_cm3": [1e+18, 1e+19, 1e+20, 1e+21], "seebeck_coefficient_microvolt_per_K": {"300 K": [-824, -625, -426, -225], "600 K": [-854, -655, -456, -256], "900 K": [-874, -676, -477, -277]}, "seebeck_coefficient_with_scattering_by_density_of_states_microvolt_per_K": {"300 K": [-855, -656, -458, -263], "600 K": [-887, -689, -490, -290], "900 K": [-896, -697, -499, -298]}, "seebeck_coefficient_by_axis_microvolt_per_K": {"a": {"300 K": [-822, -623, -425, -223], "600 K": [-846, -647, -449, -248], "900 K": [-864, -666, -467, -267]}, "c": {"300 K": [-826, -628, -429, -228], "600 K": [-865, -667, -468, -269], "900 K": [-887, -689, -490, -291]}}, "conductivity_over_relaxation_time_1e18_per_ohm_m_s": {"300 K": [0.0012, 0.012, 0.12, 1.1], "600 K": [0.00069, 0.0069, 0.069, 0.66], "900 K": [0.00049, 0.0049, 0.049, 0.47]}, "conductivity_over_relaxation_time_by_axis_1e18_per_ohm_m_s": {"a": {"300 K": [0.0011, 0.011, 0.11, 1.0], "600 K": [0.00063, 0.0063, 0.063, 0.59], "900 K": [0.00043, 0.0043, 0.043, 0.41]}, "c": {"300 K": [0.0013, 0.013, 0.13, 1.2], "600 K": [0.00082, 0.0082, 0.081, 0.78], "900 K": [0.00062, 0.0062, 0.061, 0.6]}}, "fermi_level_above_the_conduction_band_bottom_eV": {"300 K": [-0.21, -0.15, -0.1, -0.03], "600 K": [-0.46, -0.34, -0.22, -0.1], "900 K": [-0.72, -0.54, -0.36, -0.18]}, "conductivity_mass_in_electron_masses": {"300 K": [24, 24, 24, 25], "600 K": [41, 41, 41, 43], "900 K": [57, 57, 58, 60]}, "seebeck_mass_in_electron_masses": {"300 K": [13, 13, 13, 12], "600 K": [8.1, 8.1, 8.1, 7.7], "900 K": [6.3, 6.3, 6.3, 6.1]}, "highest_power_factor_over_relaxation_time_1e10_W_per_m_K2_s": {"300 K": 5.6, "600 K": 4.3, "900 K": 3.6}, "doping_at_that_power_factor_per_cm3": {"300 K": 1e+21, "600 K": 1e+21, "900 K": 1e+21}, "seebeck_coefficient_at_that_power_factor_microvolt_per_K": {"300 K": -225, "600 K": -256, "900 K": -277}, "gap_of_these_bands_eV": 4.14}, "structure": {"cell": {"a": 7.589, "c": 9.032}, "sites": [["K", "3a", 0, 0, 0], ["Cd", "3a", 0, 0, 0.4726], ["N", "9b", 0.1676, 0.3882, 0.317], ["O", "9b", -0.0004, 0.2331, 0.289], ["O", "9b", 0.1146, 0.7385, 0.4253]], "relaxed_in": "r²SCAN", "starting_structure": "a measured one from the Crystallography Open Database"}, "ground_state": {"method": "r²SCAN", "program": "dft", "energy_above_hull_meV_per_atom": 112, "magnetic_order": "none"}, "notes_on_the_results": {"notes": ["The electrons are so heavy that they may hop rather than move in bands, which the calculation assumes.", "The bands are r²SCAN's, corrected by a fit to HSE06's own levels at 51 k-points. Near the edges the fit misses a point that is left out of it by about 1 meV, on average.", "The bands have a gap of 4.14 eV, against a gap of 2.68 eV in r²SCAN with spin–orbit coupling.", "Within 0.3 eV of their bottom, the conduction bands have minima at the zone-boundary point k = (0.5, 0, 0.5) (3 valleys), at the zone-boundary point k = (0, 1, 0.5) (one valley, 0.01 eV higher) and at a point near k = (0, 0, 0.5) (2 valleys, in one spin–orbit branch, 0.19 eV higher). Here k is in the reciprocal axes of the conventional cell. Valleys with a barrier of under 15 meV between them count as one. Where the coupling parts the spins, a valley that is named for a point may lie beside it.", "The highest power factor is sought among the dopings of 10¹⁷ to 10²¹ per cm³ that give the coefficient the carriers' own sign, and leave the Fermi level within 0.5 eV of the gap. At 300, 600 and 900 K it is still rising at one of those limits.", "The remaining notes are on the crystal's structure and ground state.", "Learned potentials relaxed some other structures of this formula and put them higher, and DFT didn't calculate them, so one may still be lower."]}, "run_times": {"this_property": ["r²SCAN+SOC single point with band energies, 4 runs (11 atoms, 54 k-points): from 7 s (bands at 37 k-points) to 59 s (bands at 172 k-points) on 16 vCPUs, summing to 88 s.", "r²SCAN+SOC single point with band energies (11 atoms, 54 k-points, bands at 4 k-points): 23 s on 4 vCPUs (Intel Xeon).", "Gaussian-process model of a hybrid's correction to the bands, 3 runs: 2 s each on 4 vCPUs (AMD EPYC), summing to 6 s.", "HSE06+SOC single point with band energies, 2 runs (11 atoms, 32 k-points, light settings): 2.5 min (bands at 19 k-points) and 2.6 min (bands at 24 k-points) on 16 vCPUs (Intel Xeon).", "BoltzTraP2, band interpolation and Boltzmann transport (11 atoms, 12 bands, 219 irreducible k-points): 10 s on 4 vCPUs (AMD EPYC).", "BoltzTraP2, band interpolation and search for valleys (11 atoms, 12 bands, 219 irreducible k-points): 4 s on 4 vCPUs (AMD EPYC).", "Together these used 1.8 vCPU-hours."]}}